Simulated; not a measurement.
{"formula": "CaNiO3", "space_group": "I4/mcm", "property": "magnetic ground state among collinear orders", "method": {"name": "r²SCAN+U (U = 2.4 eV on Ni)", "program": "dft", "known_error": "On oxides and halides with a U in our tests, it told rightly whether a magnet has a net moment or is an antiferromagnet in 158 of 184, missed measured ordered moments by 0.3 μB on average, and gave an order to 10 of 11 that really have none. Its competing phases and elements may have used any of our builds. Put on one zero, their energies agreed within 0.13 meV per atom in nine of ten, but about one magnetic run in fifty ended in another state."}, "notes": ["The moments are spins alone, and a site's is that within a sphere whose radius is about 0.4 of its atom's shortest bond.", "A label such as O1 counts that element's sites, in the structure's order.", "The polarisation is averaged over about 0.1 eV."], "caution": "Some of these results are doubtful; see the notes after them.", "structure": {"cell": {"a": 5.089, "c": 8.03}, "sites": [["Ca", "4b", 0, 0.5, 0.25], ["Ni", "4c", 0, 0, 0], ["O", "4a", 0, 0, 0.25], ["O", "8h", 0.1721, 0.6721, 0]], "relaxed_in": "r²SCAN+U (U = 2.4 eV on Ni)", "starting_structure": "a calculated one from the Alexandria database"}, "values": {"magnetic_order": "ferrimagnetic", "kind_of_order_is_decided_in_this_method": true, "net_moment_μB_per_formula_unit": 0.0, "site_moments_μB": {"Ni": 0.99, "O1": -0.18, "O2": -0.4}, "spin_polarisation_at_fermi_level_percent": 100, "whole_band_gap_of_the_insulating_spin_eV": 1.94, "list_of_orders": [{"order": "parallel spins on Ni", "energy_meV_per_magnetic_atom": 0}, {"order": "spins opposed in none of the Ni–Ni pairs at 3.60 Å and half at 4.01 Å", "energy_meV_per_magnetic_atom": 76}, {"order": "spins opposed in none of the Ni–Ni pairs at 3.60 Å and all at 4.01 Å", "energy_meV_per_magnetic_atom": 139}, {"order": "spins opposed in half of the Ni–Ni pairs at 3.60 Å and none at 4.01 Å", "energy_meV_per_magnetic_atom": 167}]}, "ground_state": {"method": "r²SCAN+U", "program": "dft", "energy_above_hull_meV_per_atom": 113}, "notes_on_the_results": {"notes": ["By their coarse meshes of k-points, the list's energies can be several meV off.", "Another structure of this formula, one from our own calculations in space group P6_322, lies 102 meV per atom below the crystal.", "The pairs that O bridges at over 140° are Ni–O–Ni at 3.60 Å (145°) and 4.02 Å (180°). The sites' moments are cancelled by an opposed spin that is spread over the other atoms and between them.", "This is the lowest state found from nine collinear starts. The list's distances and energies, per Ni, are from rougher runs with fewer k-points, on the structure relaxed from parallel spins. With the two compared states relaxed and with the full k-points, the best other state of short period whose large spins aren't parallel (spins opposed in half of the pairs at 3.60 Å and none at 4.01 Å) lies 110 meV per Ni higher. An order that turns over less often, as with two layers up and two down, or unevenly, as with one spin in four, lies closer to parallel spins, at +76 meV per Ni in the rougher runs, but isn't counted as the best other state. The list leaves out further states, from +189 up.", "The best other state, which lay at +167 meV per Ni in the rougher runs, has relaxed into a structure that differs from the ground state's by a strain of up to 3.4% and shifts of up to 0.12 Å. A start with parallel spins that is relaxed from there reaches no clearly lower form.", "The electrons with a U may settle in several states, and this is the lowest that a search found in this cell. A run that starts from free atoms' orbitals, with high parallel spins, ends instead in another metallic state. That lies 42 meV per atom above the lowest state that a search of the orbitals finds, with both on a starting guess that a learned potential had relaxed and DFT hadn't.", "It is a half-metal, with its gap in the spin of the negative moments.", "The crystal comes out as a metal with its U, which suits insulators: a U favours moments, and an order of charges or orbitals that would open a gap can be missed."]}}